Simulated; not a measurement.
{"formula": "Sc2TaNbGe2", "space_group": "P-4m2", "property": "electric field gradients and quadrupole couplings", "method": {"name": "r²SCAN", "program": "dft", "known_error": "In our tests on 74 crystals, none a known magnet or with a U, 83 quadrupole couplings lay typically 10% from the measured ones, but small ones can be far off, and in four salts with nearly degenerate d orbitals Fe's Mössbauer splittings were mostly 1.6 to 3 times too large."}, "notes": ["The gradients are for atoms at rest. Vzz is the tensor's principal value of largest size. A coupling is the size of eQVzz/h, for the isotope's tabulated quadrupole moment Q (Stone, IAEA, INDC(NDS)-0833, 2021).", "Spin–orbit coupling is left out, which can move the gradients at and beside Ta. In our tests it moved some heavy elements' by next to nothing, and Bi's in Bi₂Se₃ by over half.", "The gradients are those of the magnetic state, whose order, uneven filling of the orbitals or slight distortion can give a site a gradient or an asymmetry that the structure's symmetry forbids. Where it makes a site's atoms differ, the largest is given. An NQR line leaves out the hyperfine field of that order, which would split it.", "The remaining notes are on the crystal's structure and ground state.", "r²SCAN can give a metal moments that are too large, or that the real one lacks, and can choose the wrong order."], "caution": "Some of these results are doubtful; see the notes after them.", "values": {"sites": {"Sc": {"Vzz_1e21_V_per_m2": -2.68, "asymmetry": 0.03, "isotope": "45Sc", "quadrupole_coupling_size_MHz": 14.3, "highest_NQR_line_MHz": 3.06}, "Ta": {"Vzz_1e21_V_per_m2": 5.77, "asymmetry": 0.0, "isotope": "181Ta", "quadrupole_coupling_size_MHz": 442, "highest_NQR_line_MHz": 94.8}, "Nb": {"Vzz_1e21_V_per_m2": 1.69, "asymmetry": 0.0, "Vzz_axis": "along c", "isotope": "93Nb", "quadrupole_coupling_size_MHz": 13.1, "highest_NQR_line_MHz": 2.18}, "Ge": {"Vzz_1e21_V_per_m2": -2.28, "asymmetry": 0.17, "isotope": "73Ge", "quadrupole_coupling_size_MHz": 10.8, "highest_NQR_line_MHz": 1.8}}}, "structure": {"cell": {"a": 3.912, "c": 7.44}, "sites": [["Sc", "2g", 0, 0.5, 0.3524], ["Ta", "1a", 0, 0, 0], ["Nb", "1b", 0.5, 0.5, 0], ["Ge", "2g", 0, 0.5, 0.7369]], "relaxed_in": "r²SCAN", "starting_structure": "a calculated one from the Open Quantum Materials Database"}, "ground_state": {"method": "r²SCAN", "program": "dft", "energy_above_hull_meV_per_atom": 0, "magnetic_order": "ferromagnetic"}, "notes_on_the_results": {"notes": ["By Löwdin's projections, Nb's d orbitals hold 4.44 electrons, and dxy + dx²−y² − (dxz + dyz)/2 − dz² is +0.22, with z along the axis of Vzz. These counts move charge from anions to cations, so they compare only between sites with like neighbours, and to about 0.03 electron. A positive imbalance makes Vzz more positive, but uneven p orbitals, which aren't counted, often outweigh it.", "At Sc, Ta and Ge, a coarser mesh of k-points may change the gradient by up to a quarter, or by 0.04 × 10²¹ V/m² where it is small."]}, "run_times": {"this_property": ["r²SCAN single point with electric field gradients, 2 runs (6 atoms, spin-polarised): 40 s (1,536 k-points) and 73 s (3,388 k-points) on 16 vCPUs (AMD EPYC).", "r²SCAN single point (6 atoms, 784 k-points, spin-polarised): 80 s on 4 vCPUs (AMD EPYC).", "Together these used 35 vCPU-minutes."]}}